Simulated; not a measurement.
{"material": "bilayer ScAgP₂S₆", "family": "van der Waals bilayers", "design": {"layer": "ScAgP2S6"}, "joint": "bilayer ScAgP₂S₆", "method": "Two layers in vacuum, at 0 K, with their atoms and lattice relaxed in r²SCAN+rVV10 (PAW, 500 eV, and 700 eV for the lattice). They are also pressed up to 1.2 Å closer and relaxed again, and the lower minimum is kept. Stiffnesses are those between the layers' centres of mass, with each plane of atoms free to move as a whole, and that for shear is the mean of two directions. The parted layers keep the joint's lattice. Where a crystal has two unlike gaps that alternate, only one is calculated. Band gaps are found on a k-mesh, where any spin–orbit shift is r²SCAN's, and any shift to HSE06 is interpolated from a mesh that may be coarser. Energies and forces have no spin–orbit coupling or dipole correction. No other stacking, magnetic order or charge-density wave is sought.", "check_against_measurements": {"summary": "Against the shear modes of few-layer graphene, hBN and 18 stacks of chalcogenides, measured by Raman scattering or pump and probe, the mean shear stiffness was 38% off in a change between two of them, and it met the check's bar only without Bi₂Te₃ (Zhao et al., 2014), which had been set aside beforehand. It was too low in every case, and by 26 to 62% in the tellurides, among them MnBi₂Te₄ (Bartram et al., 2022), the only magnet or ternary, and one crystal's softer direction was threefold off (Froehlicher et al., 2017). Against breathing modes the normal stiffness was too low in 17 of 20 crystals, and most of its error is from Bi₂Te₃ and MnBi₂Te₄, whose measurements others contradict. The gap was 0.15 Å wider on average than 26 bulk crystals' (Crystallography Open Database), or 0.08 Å without the four whose outermost atoms are pnictogens. The work of separation missed its bar, and at 0.19 J/m² off in a change did no better than predicting none.", "properties": {"shear stiffness": {"bar": "met", "least_change_taken_as_resolved": "40%"}, "normal stiffness": {"bar": "missed, with an error in a change of 76% on all 20 crystals, against a bar of 28%, and 104% for predicting no change", "least_change_taken_as_resolved": "80%"}, "gap between the layers": {"bar": "missed, with an error in a change of 0.33 Å, against a bar of 0.15, and 0.64 for predicting no change", "least_change_taken_as_resolved": "0.35 Å"}}, "failed": {"work of separation": "an error in a change of 0.19 J/m², against a bar of 0.10 and 0.19 for predicting no change"}}, "start": "The layers began as they lie in a library's structure of the crystal, which a learned potential had relaxed. Their gap began at 3.93 Å. Once relaxed, they were pressed 1.2 Å closer and relaxed again, which led to the same energy, within 0.002 J/m².", "spins": "The calculation has no spin polarisation.", "k_mesh": [10, 10], "values": {"normal_stiffness_GPa_per_nm": 41.0, "breathing_mode_per_cm": 32.2, "breathing_mode_share_of_rigid_motion": 0.89, "shear_stiffness_GPa_per_nm": 14.5, "shear_modes_per_cm": [19.8, 19.8], "gap_between_outermost_nuclei_angstrom": 3.144, "nearest_atoms": "S–S", "nearest_distance_angstrom": 3.72, "work_of_separation_J_per_m2": 0.246, "rigid_pull_angstrom_and_J_per_m2": [[-0.3615, 0.0464], [-0.1815, 0.0098], [-0.0015, 0.0], [0.1785, 0.0066], [0.3585, 0.0223], [0.5385, 0.0422], [0.7185, 0.0635], [0.8985, 0.0842], [1.0785, 0.1033]], "one_layer_as_it_lies_in_the_joint": {"method": "HSE06 plus r²SCAN's spin–orbit shift", "band_gap_eV": 3.06}, "bilayer": {"method": "HSE06 plus r²SCAN's spin–orbit shift", "band_gap_eV": 3.04}}, "structure_before_relaxing": {"lattice_angstrom": [[6.2221, 0.0, 0.0], [-3.111, 5.3885, 0.0], [0.0, 0.0, 25.92]], "symbols": ["Sc", "Ag", "P", "S", "P", "S", "S", "S", "S", "S", "Sc", "P", "P", "S", "S", "Ag", "S", "S", "S", "S"], "positions_angstrom": [[0.0, 0.0, 9.315], [0.0, 3.592, 9.315], [3.111, 1.796, 8.203], [3.95, 3.567, 7.635], [3.111, 1.796, 10.428], [2.272, 3.567, 10.996], [1.997, 0.184, 10.996], [1.158, 1.637, 7.635], [4.225, 0.184, 7.635], [5.064, 1.637, 10.996], [0.0, 0.0, 16.605], [0.0, 3.592, 17.717], [0.0, 3.592, 15.492], [-1.953, 3.751, 14.924], [-1.114, 5.204, 18.285], [3.111, 1.796, 16.605], [1.114, 5.204, 14.924], [1.953, 3.751, 18.285], [0.839, 1.821, 14.924], [-0.839, 1.821, 18.285]], "layer": [0, 0, 0, 0, 0, 0, 0, 0, 0, 0, 1, 1, 1, 1, 1, 1, 1, 1, 1, 1]}, "structure": {"lattice_angstrom": [[6.1609, 0.0, 0.0], [-3.0804, 5.3355, 0.0], [0.0, 0.0, 25.92]], "symbols": ["Sc", "Ag", "P", "S", "P", "S", "S", "S", "S", "S", "Sc", "P", "P", "S", "S", "Ag", "S", "S", "S", "S"], "positions_angstrom": [[0.0, 0.0, 9.724], [0.0, 3.557, 9.718], [3.08, 1.778, 8.614], [3.932, 3.531, 8.052], [3.08, 1.778, 10.826], [2.225, 3.53, 11.389], [1.991, 0.162, 11.389], [1.137, 1.64, 8.052], [4.173, 0.165, 8.052], [5.025, 1.644, 11.389], [0.0, 0.0, 16.198], [0.0, 3.557, 17.307], [0.0, 3.557, 15.095], [-1.945, 3.692, 14.533], [-1.092, 5.171, 17.869], [3.08, 1.778, 16.203], [1.089, 5.174, 14.533], [1.944, 3.696, 17.869], [0.856, 1.805, 14.533], [-0.852, 1.804, 17.869]], "layer": [0, 0, 0, 0, 0, 0, 0, 0, 0, 0, 1, 1, 1, 1, 1, 1, 1, 1, 1, 1]}, "run_times": ["r²SCAN+rVV10 relaxation of the lattice in the DFT code, 2 runs (20 atoms): 183 to 207 s each on 16 vCPUs (AMD EPYC).", "r²SCAN+rVV10 relaxation, 3 runs (10 to 20 atoms): 15 to 41 s each on 16 vCPUs (AMD EPYC).", "r²SCAN+rVV10 single points, 9 runs (20 atoms): 92 to 857 s each on 16 vCPUs (AMD EPYC, Intel Xeon).", "r²SCAN+rVV10 band edges, 4 runs (10 to 20 atoms): 8 to 26 s each on 16 vCPUs (AMD EPYC, Intel Xeon).", "r²SCAN spin–orbit band edges (10 atoms): 75 s on 16 vCPUs (Intel Xeon).", "HSE06 band edges, 2 runs (10 to 20 atoms): 18 to 64 s each on 16 vCPUs (AMD EPYC).", "r²SCAN spin–orbit band edges (20 atoms): 47 s on 60 vCPUs (Intel Xeon)."]}